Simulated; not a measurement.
{"formula": "CsRbFeBr4", "space_group": "P-1", "property": "effective masses", "method": {"name": "r²SCAN+U+rVV10 without spin–orbit coupling or phonons, as the bare bands' conductivity masses, averaged over each edge's carriers at 300 K", "program": "The DFT code and BoltzTraP2 26.3.1"}, "notes": ["A carrier's mass is the harmonic mean over directions.", "The distance to the next band is the least at one k-point, among the states within 0.1 eV of the edge.", "The moments are held in their order, which a real crystal may have lost at 300 K. Another order, even of nearly the same energy, can halve or double a heavy mass.", "Values are capped at 50 mₑ. A heavier mass is only rough, and the interpolation's noise can make it far too light.", "These masses can depend strongly on the U, and with the same U two codes differed by a quarter in one of our tests. Real carriers in such a crystal may hop as small polarons, which are left out.", "The remaining notes are on the crystal's structure and ground state.", "In our tests on five chlorides and bromides, the gap in r²SCAN with a U was up to 1.5 eV too narrow.", "r²SCAN+U+rVV10 can choose the wrong magnetic order, or give one to a crystal that really has none.", "With a U, an order of the d orbitals can distort a crystal far more than it really does."], "caution": "Some of these results are doubtful; see the notes after them.", "structure": {"cell": {"a": 6.861, "b": 7.57, "c": 10.039, "alpha": 90.29, "beta": 106.86, "gamma": 90.38}, "sites": [["Cs", "2i", 0.2339, 0.2484, 0.4049], ["Rb", "2i", 0.3349, 0.7447, 0.0312], ["Fe", "2i", 0.1051, 0.247, 0.7818], ["Br", "2i", 0.1845, 0.2493, 0.0391], ["Br", "2i", 0.2523, 0.7472, 0.3515], ["Br", "2i", 0.272, 0.5101, 0.7227], ["Br", "2i", 0.2788, 0.988, 0.728]], "relaxed_in": "r²SCAN+U+rVV10 (U = 2.5 eV on Fe)", "starting_structure": "a calculated one from the Alexandria database"}, "values": {"electron_mass_mₑ": "over 50", "electron_masses_by_direction_mₑ": {"at 14° from [110]": "over 50", "at 29° from the normal to the bc plane": "over 50", "at 15° from [011]": "over 50"}, "electron_density_of_states_mass_mₑ": 22, "effective_density_of_conduction_states_at_300_K_per_cm3": 2.6e+21, "distance_to_the_next_conduction_band_of_its_spin_eV": 0.0, "hole_mass_mₑ": 49, "hole_masses_by_direction_mₑ": {"at 18° from b": 26, "at 19° from a": "over 50", "at 6° from the normal to the ab plane": "over 50"}, "hole_density_of_states_mass_mₑ": 15, "effective_density_of_valence_states_at_300_K_per_cm3": 1.4e+21, "distance_to_the_next_valence_band_of_its_spin_eV": 0.01}, "ground_state": {"method": "r²SCAN+U+rVV10", "program": "dft", "energy_above_hull_meV_per_atom": 21, "magnetic_order": "antiferromagnetic"}, "notes_on_the_results": {"notes": ["Electrons: 290 mₑ at 14° from [110], 530 at 29° from the normal to the bc plane and 1700 at 15° from [011], with a harmonic mean of 500. Their density-of-states mass, with all bands and valleys, is 22.3 mₑ. At the edge's own wavevector, the next band of its spin lies 0.01 eV higher. Among the states within 0.1 eV of the edge, that vertical distance falls to zero.", "Holes: 25.6 mₑ at 18° from b, 65 at 19° from a and 150 at 6° from the normal to the ab plane, with a harmonic mean of 49.0. Their density-of-states mass, with all bands and valleys, is 14.5 mₑ. At the edge's own wavevector, the next band of its spin lies 0.04 eV lower. Among the states within 0.1 eV of the edge, that vertical distance falls to about 0.01 eV.", "The magnetic cell is twice as large as the crystal's primitive cell. That folds the bands, so the next band can be the same one, brought from another wavevector.", "The remaining notes are on the crystal's structure and ground state.", "The crystal's relaxation began in space group P2_1/m with 14 atoms in the primitive cell, and didn't keep that symmetry."], "on_the_method": {"known_error": "We have no test on magnets or on bands as narrow as its electrons' and holes', whose masses depend strongly on the functional and the U, and whose real carriers often hop as small polarons."}}, "run_times": {"this_property": ["r²SCAN+U+rVV10 single point with band energies, 4 runs (28 atoms, 45 k-points, spin-polarised): from 1.7 min (bands at 31 k-points) to 7.3 min (bands at 320 k-points) on 16 vCPUs (Intel Xeon), summing to 21 min.", "BoltzTraP2, band interpolation and Boltzmann transport (28 atoms, 16 bands, 82 irreducible k-points): 3 s on 4 vCPUs (AMD EPYC).", "Together these used 5.5 vCPU-hours."]}}